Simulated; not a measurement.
{"formula": "YPO4", "space_group": "I4_1/amd", "property": "the optical frequencies, with the atoms that move in each", "method": {"name": "lattice dynamics at Γ, starting from the crystal as relaxed in vdW-DF-cx", "program": "VASP 6.6.1", "run_in": "vdW-DF-cx", "as_run": ["VASP calculated the vibrations at Γ from displacements in vdW-DF-cx, for the relaxed crystal."], "in_general": "The harmonic frequencies at the zone centre of the primitive cell are calculated in the ground state's own method and magnetic order, for a metal or an insulator. They leave out the longitudinal shift, anharmonicity and the rest of the zone, so they can't show that a crystal is stable. Against 15 or more crystals' measurements, r²SCAN's and HSE06's highest frequency was typically 2 or 3% off, more if soft. Our DFT code gives the force constants, or VASP the forces on displaced atoms, from which our own scripts take them. The scripts impose the crystal's symmetry and the acoustic sum rule, and find the modes."}, "notes": ["VASP calculated the vibrations at Γ from displacements in vdW-DF-cx, for the relaxed crystal."], "values": {"lowest_optical_vibration_at_Γ_in_cm⁻¹": 102, "highest_vibration_at_Γ_without_the_longitudinal_shift_in_cm⁻¹": 1031}, "structure": {"origin_choice": 2, "cell": {"a": 6.896, "c": 6.025}, "sites": [["Y", "4a", 0, 0.75, 0.125], ["P", "4b", 0, 0.25, 0.375], ["O", "16h", 0, 0.0743, 0.2143]], "relaxed_in": "vdW-DF-cx", "starting_structure": "a measured one from the Crystallography Open Database"}, "notes_on_the_results": {"notes": ["Optical vibrations at Γ in cm⁻¹, each with the element that has the largest share of its kinetic energy: 102 (100% O), 148 (×2, 54% O), 180 (83% Y), 202 (×2, 59% Y), 220 (×2, 46% Y), 221 (100% O), 295 (×2, 68% O), 298 (49% Y), 308 (60% O), 308 (100% O), 332 (×2, 91% O), 394 (100% O), 465 (100% O), 491 (×2, 71% O), 534 (100% O), 549 (×2, 77% O), 609 (65% O), 628 (70% O), 953 (100% O), 963 (×2, 59% O), 964 (100% O), 994 (×2, 59% O), 1031 (60% O), 1031 (55% O). In a polar crystal these are the transverse frequencies.", "Each element's frequency in cm⁻¹, if one of its atoms moved in every primitive cell, all in step, with the other atoms held, as a root mean square over sites and directions: Y 206, P 713 and O 577. The root mean square of all the frequencies at Γ, with the three acoustic ones as zero, is 560 cm⁻¹.", "The displaced cells have the PAW file Y_sv, though the crystal was relaxed with Y_sv_GW."]}, "run_times": {"this_calculation": ["VASP, vdW-DF-cx forces in one displaced cell for Γ phonons, 8 runs (12 atoms, 4×4×4 k-mesh): 78 s to 2.6 min each on 16 vCPUs, summing to 15 min."]}}